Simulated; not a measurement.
{"formula": "BaF2", "space_group": "Pnma", "property": "lattice thermal conductivity", "of": {"temperature_K": 600}, "method": {"name": "the phonons' Boltzmann equation with three-phonon, four-phonon and isotope scattering, and wave-like tunnelling between branches, on forces from r²SCAN", "program": "The DFT code, phono3py 4.13 and FourPhonon 1.3, with our own scripts for the force constants", "known_error": "In our tests near 300 K, some in PBEsol, crystals that were too anharmonic for this method or had imaginary modes came out at 0.3 to 4 times the measured value."}, "notes": ["Wavevectors q are in the reciprocal axes of the conventional cell.", "The remaining notes are on the crystal's structure and ground state.", "A real form can lie above another if it is made at high pressure or temperature. DFT can also misrank two forms, as r²SCAN puts rutile above anatase, and hcp Co above bcc.", "The gap of a halide in r²SCAN is typically 25 to 35% too narrow, by our tests."], "caution": "Some of these results are doubtful; see the notes after them.", "values": {"conductivity_W_per_m_K": null}, "structure": {"cell": {"a": 6.692, "b": 4.042, "c": 7.929}, "sites": [["Ba", "4c", 0.2492, 0.25, 0.1161], ["F", "4c", 0.3578, 0.25, 0.4308], ["F", "4c", 0.4699, 0.25, 0.8305]], "relaxed_in": "r²SCAN", "starting_structure": "a calculated one from the Materials Project"}, "ground_state": {"method": "r²SCAN", "program": "dft", "energy_above_hull_meV_per_atom": 20, "magnetic_order": "none"}, "notes_on_the_results": {"notes": ["The conductivity isn't settled, since in displacements as large as thermal motion's at 600 K the cubic forces are 30.7% of the harmonic ones, and we trust force constants of the lattice at rest only up to 30%. The fitted force constants give no imaginary phonon.", "Its phonons' widths are on average 13.1% of their frequencies, where we trust this perturbation theory only up to 8%. Without four-phonon scattering, whose calculated rates are unsure once they are so high, the mean width would be 8.3%. The solution itself came to 0.91 W/(m K), as a mean over directions. That and the figures below may be far off, and count as no values. In our tests, crystals that were too anharmonic mostly came out at 0.4 to 0.9 times their measured conductivities, but CuI at 4 times. The force constants were fitted to the forces in 118 randomly displaced supercells, with Born charges found by perturbation theory with r²SCAN.", "By direction, the solution came to 0.95 W/(m K) along a, 0.90 along b and 0.89 along c.", "The heat capacity is 2.28 MJ/(m³ K). In displacements as large as classical thermal motion's, the cubic forces are 31% of the harmonic ones. The strongest bonds set that figure, which says little of a loosely held atom. Over all the modes, most of which carry little heat, the phonons' widths are on average 13.1% of their frequencies, and would be 8.3% without four-phonon scattering. Four-phonon collisions make 23% of the scattering of those that carry the heat.", "Half of the heat is carried by phonons below 45 cm⁻¹, and nine tenths below 160, in a spectrum that reaches 376. Half is carried by free paths of over 3.4 nm, in modes that hold 1.4% of the heat capacity. Half is carried by phonons that are faster than 2.0 km/s, and half by those that live longer than 1.6 ps. These medians follow whichever modes still carry the heat, so more scattering can raise them.", "By frequency, in steps of 25 cm⁻¹ from zero, the shares of the heat are 19, 36, 20, 10, 5, 1, 1, 1, 2 and 2%, with 4% above 250. By branch, counted from the lowest at each wavevector, the first 6 carry 16, 27, 20, 8, 3 and 3%, and the other 30 together 22%.", "These are the 8 modes with the largest shares of the heat on this mesh of 637 wavevectors, each with its number of equivalent wavevectors, its frequency, speed and lifetime, and their joint share: branch 3 at q = (0, 0, 1/7), ×2, 27 cm⁻¹, 4.4 km/s, 11 ps, 3.9%; branch 2 at q = (1/7, 1/13, 0), ×4, 20 cm⁻¹, 2.1 km/s, 22 ps, 3.3%; branch 3 at q = (1/7, 0, 0), ×2, 28 cm⁻¹, 3.9 km/s, 8.5 ps, 2.9%; branch 2 at q = (0, 1/13, 1/7), ×4, 19 cm⁻¹, 2.1 km/s, 17 ps, 2.5%; branch 3 at q = (1/7, 0, 1/7), ×4, 39 cm⁻¹, 4.1 km/s, 4.1 ps, 2.4%; branch 2 at q = (1/7, 0, 1/7), ×4, 20 cm⁻¹, 2.2 km/s, 14 ps, 2.4%; branch 3 at q = (0, 1/13, 0), ×2, 25 cm⁻¹, 3.9 km/s, 7.2 ps, 2.1%; branch 2 at q = (1/7, 1/13, 1/7), ×8, 24 cm⁻¹, 2.1 km/s, 6.0 ps, 1.7%. The modes nearest Γ also stand for the longer waves that the mesh misses, so their shares, and those of the lowest frequencies, depend on the mesh. The four-phonon rates are sampled at random, so the lifetime and share of a mode that is scattered mostly that way can be far off.", "It would be 21% higher without four-phonon scattering, the same with one isotope of each element, and the same by relaxation times, which treat every collision as resisting the flow. Tunnelling between modes gives 37% of it, or 0.34 W/(m K), which is left out of the shares of the heat above. Our own correction for the longest sound waves, which phono3py's mesh samples poorly, gives 8% of the conductivity. In grains of 100 nm, whose walls scatter every phonon, it is 0.85 W/(m K), or 93% as much. Of the heat in those grains, tunnelling aside, half is carried below 50 cm⁻¹ and nine tenths below 179, and the lowest three branches carry 59%. With the bulk crystal's tunnelling, the conductivity within such a grain is 0.89 W/(m K) along a, 0.85 along b and 0.82 along c. Tunnelling isn't calculated again for the mean values without four-phonon scattering, with one isotope of each element and in grains, but is held at 0.34 W/(m K).", "By the fitted force constants, the lowest optical mode at Γ is 43 cm⁻¹, moving the atoms mostly along b, with 87% of its kinetic energy on Ba and 13% on F; and the lowest mode of the waves that double the cell, at q = (0, 0, 1/2), is 28 cm⁻¹, moving the atoms mostly along b, with 82% of its kinetic energy on Ba and 18% on F. Under 40 cm⁻¹ the fit can be off by tens of cm⁻¹, and can hide a weak instability.", "At 600 K its phonons are strongly damped. Heat then also shifts their frequencies, which is left out, and can change the value by a third or more.", "A separate calculation of its harmonic spectrum, by frozen waves, found no imaginary mode at its own wavevectors.", "The remaining notes are on the crystal's structure and ground state.", "The crystal lies 20 meV per atom above another structure of this formula, a measured one (COD 9009004) in space group Fm-3m."]}, "run_times": {"this_property": ["Drawing of randomly displaced supercells: 3 s on 4 vCPUs (AMD EPYC).", "r²SCAN single point, 48 runs: from 13 s (48 atoms, 4 k-points) to 25 s (36 atoms, 2×2×2 k-mesh) on 4 vCPUs (AMD EPYC), summing to 16 min.", "r²SCAN single point, 74 runs: from 7 s (48 atoms, 2×2×2 k-mesh) to 60 s (60 atoms, 2×2×2 k-mesh) on 16 vCPUs (AMD EPYC), summing to 15 min.", "r²SCAN DFPT permittivity and Born charges with their ground state (12 atoms, 54 k-points, further k-points of its own for the field's response): 8 s on 16 vCPUs (AMD EPYC).", "phono3py and FourPhonon, phonon Boltzmann transport with three-phonon scattering and randomly sampled four-phonon processes, after a fit of force constants to given forces (12 atoms, 637 three-phonon q-points): 2.1 min on 16 vCPUs (AMD EPYC).", "Together these used 5.5 vCPU-hours."]}}